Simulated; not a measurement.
{"formula": "Mg2Rh4In2B", "space_group": "I4/mmm", "property": "electric field gradients and quadrupole couplings", "method": {"name": "r²SCAN", "program": "dft", "known_error": "In our tests on 74 crystals, 83 quadrupole couplings of various elements lay typically 10% from the measured ones, and within 25% four times in five, though small ones can be far off."}, "notes": ["The gradients are for atoms at rest. Vzz is the tensor's principal value of largest size. A coupling is the size of eQVzz/h, for the isotope's tabulated quadrupole moment Q (Stone, IAEA, INDC(NDS)-0833, 2021).", "Spin–orbit coupling is left out, which can move the gradients at and beside In. In our tests it moved some heavy elements' by next to nothing, and Bi's in Bi₂Se₃ by over half."], "caution": "Some of these results are doubtful; see the notes after them.", "values": {"sites": {"Mg": {"Vzz_1e21_V_per_m2": -1.16, "asymmetry": 0.0, "isotope": "25Mg", "quadrupole_coupling_size_MHz": 5.59, "highest_NQR_line_MHz": 1.68}, "Rh": {"Vzz_1e21_V_per_m2": 6.66, "asymmetry": 0.03}, "In": {"Vzz_1e21_V_per_m2": -5.08, "asymmetry": 0.0, "Vzz_axis": "along c", "isotope": "115In", "quadrupole_coupling_size_MHz": 94.8, "highest_NQR_line_MHz": 15.8}, "B": {"Vzz_1e21_V_per_m2": 1.86, "asymmetry": 0.0, "isotope": "11B", "quadrupole_coupling_size_MHz": 1.83, "highest_NQR_line_MHz": 0.915}}}, "structure": {"cell": {"a": 5.949, "c": 7.678}, "sites": [["Mg", "4e", 0, 0, 0.2971], ["Rh", "8h", 0.2404, 0.2404, 0], ["In", "4d", 0, 0.5, 0.25], ["B", "2a", 0, 0, 0]], "relaxed_in": "r²SCAN", "starting_structure": "a calculated one from the Alexandria database"}, "ground_state": {"method": "r²SCAN", "program": "dft", "energy_above_hull_meV_per_atom": 44, "magnetic_order": "none"}, "notes_on_the_results": {"notes": ["By Löwdin's projections, In's p orbital along the axis of Vzz holds 0.78 electrons, and the two across it 0.81 each on average. These counts move charge from anions to cations, so they compare only between sites with like neighbours, and to about 0.03 electron. In our tests an imbalance of under 0.2 electron followed the gradient poorly.", "At Mg, Rh and B, a coarser mesh of k-points may change the gradient by up to a quarter, or by 0.04 × 10²¹ V/m² where it is small."]}, "run_times": {"this_property": ["r²SCAN single point with electric field gradients (9 atoms, 15×15×15 k-mesh): 14 s on 16 vCPUs (AMD EPYC).", "r²SCAN single point with electric field gradients (9 atoms, 11×11×11 k-mesh): 22 s on 4 vCPUs (AMD EPYC).", "r²SCAN single point (9 atoms, 9×9×9 k-mesh): 20 s on 4 vCPUs (AMD EPYC).", "Together these used 6.5 vCPU-minutes."]}}